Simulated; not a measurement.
{"formula": "Sr3CaHf4O12", "space_group": "Pm", "property": "point defect", "of": {"defect": "interstitial H"}, "method": {"name": "r²SCAN supercell at one k-point, searched from several starting structures in PBEsol, corrected for its size, and set against HSE06's band edges", "program": "VASP 6.6.1, with our DFT code for the band edges and the permittivity, and pydefect 0.10.1 for the correction", "known_error": "Hydrogen's levels were 0.07 eV from measured ones on average in eight semiconductors, though in wide gaps it came out deep where a shallow state is also seen; formation energies were 0.5 eV off for Schottky and Frenkel pairs, nearly all in halides, and a like calculation of neutral oxygen vacancies was 0.8 eV off."}, "notes": ["Charges from +1 to −1 were calculated, in a supercell of 80 atoms whose images lie 11.4 Å apart. There, at one mean-value k-point, away from Γ, VASP relaxed eleven defect structures with PBEsol, and then, with r²SCAN, the best at each charge that the defect held. A relaxation stops, often at its first step in the second functional, once it is predicted to gain under 4 meV more in the first or 8 meV in the second, and that gain is counted. One that runs out of steps may have up to 50 meV left. The size correction (after Kumagai and Oba) uses a static permittivity of 26 to 33 by axis.", "Only its likeliest places were calculated, so a lower one may have been missed. Only the nearest neighbours are listed, so longer bonds may be left out. HSE06 often makes so wide a gap too narrow, by a few tenths of an eV or, in the widest, by over 2 eV, so levels may lie further from one edge or both than is given, and one just inside the true gap may be missed. The edges' error also passes into the formation energies of charged states, and of those with a shallow or localised carrier.", "The remaining notes are on the crystal's structure and ground state.", "The gap in r²SCAN is typically 20 to 30% too narrow, by our tests."], "values": {"host_band_gap_eV": 5.91, "stable_charges": [1, -1], "transition_levels": [{"charges": "+1/-1", "above_valence_band_eV": 4.14, "below_conduction_band_eV": 1.77}], "formation_energy_with_fermi_level_at_valence_band_top_eV": {"+1": -1.8, "-1": 6.47}, "formation_energy_with_fermi_level_in_mid_gap_eV": 1.15, "growth_for_these_energies": {"favours_the_defect": "most", "chemical_potentials_from_elements_at_0_K_eV": {"H": -0.71}, "in_equilibrium_with": ["H₂ gas at 1000 K and 1 bar"]}}, "structure": {"cell": {"a": 5.718, "b": 8.121, "c": 5.782, "beta": 90.16}, "sites": [["Sr", "1a", 0, 0, 0], ["Sr", "1a", 0.4846, 0, 0.507], ["Sr", "1b", 0.4981, 0.5, 0.4436], ["Ca", "1b", 0.9856, 0.5, 0.9306], ["Hf", "2c", 0.4928, 0.2525, 0.9738], ["Hf", "2c", 0.9938, 0.2519, 0.4712], ["O", "1a", 0.5635, 0, 0.9655], ["O", "1a", 0.9202, 0, 0.4485], ["O", "1b", 0.0655, 0.5, 0.5124], ["O", "1b", 0.3994, 0.5, 0.9856], ["O", "2c", 0.2092, 0.2093, 0.757], ["O", "2c", 0.2846, 0.2158, 0.2631], ["O", "2c", 0.7085, 0.2872, 0.6882], ["O", "2c", 0.7877, 0.3009, 0.1794]], "relaxed_in": "r²SCAN", "starting_structure": "a calculated one from the Materials Project"}, "ground_state": {"method": "r²SCAN", "program": "our DFT code", "energy_above_hull_meV_per_atom": 8, "magnetic_order": "none"}, "notes_on_the_results": {"notes": ["Aligned by the mean electrostatic potential, HSE06's valence-band top lies 0.75 eV below r²SCAN's, and its conduction-band bottom 0.29 eV above r²SCAN's, whose gap is 4.87 eV with the supercell's settings. These values leave out spin–orbit coupling, which narrows the ground state's gap by 0.09 eV. Unless it is said below, a deep level stays put while those edges move, so its depth changes by that edge's shift.", "The level (+1/−1) takes more than one electron at once (negative U), and there the charge 0 lies 1.14 eV higher.", "At a charge of +1, it has 1 O at 1.00 Å. At a charge of −1, it has 5 O at 2.15 to 2.59 Å, 1 Ca at 2.18 Å, 2 Hf at 2.20 Å and 1 Sr at 2.42 Å, and one O atom has moved 0.9 Å away from it.", "With the Fermi level at the valence-band top, the formation energy is 3.48 eV at a charge of 0. By these runs that charge is never stable.", "H₂ is taken as no richer than at 1000 K and 1 bar, and all else is at 0 K. Steam and hydrogen's other gaseous compounds are counted only as solids at 0 K, so in a crystal that hydrogen reduces easily the true formation energy is higher. With the Fermi level less than 1.80 eV above the valence-band top its energy is below zero, so it would form until it had pushed the Fermi level back."]}, "run_times": {"this_property": ["Our DFT code, r²SCAN single point (20 atoms, 36 k-points): 29 s on 4 vCPUs (Intel Xeon).", "Our DFT code, HSE06 single point with band energies (20 atoms, 24 k-points, bands at 1 k-point): 89 s on 16 vCPUs (Intel Xeon).", "Our DFT code, r²SCAN single point with band energies (20 atoms, 64 k-points, bands at 4 k-points): 43 s on 4 vCPUs (Intel Xeon).", "Our DFT code, r²SCAN DFPT Γ-point phonons, permittivity and Born charges with their ground state (20 atoms, 36 k-points, further k-points of its own for the field's response): 1.8 min on 16 vCPUs (Intel Xeon).", "pydefect, finite-size charge corrections, 14 runs: 1 to 3 s each on 4 vCPUs (AMD EPYC), summing to 23 s.", "Its runs, timed or not, include those on the perfect crystal, and any on an element, but not those behind its hull of competing phases."]}}